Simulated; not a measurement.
{"formula": "Zr4FeCo3", "space_group": "I4/mmm", "property": "relaxed structure and formation energy", "method": {"name": "r²SCAN", "program": "dft", "known_error": "On magnetic metals in our tests, it missed measured formation enthalpies by 0.08 eV per atom and volumes by 2% on average. Its competing phases and elements may have used any of our builds. Put on one zero, their energies agreed within 0.13 meV per atom in nine of ten, but about one magnetic run in fifty ended in another state."}, "notes": ["A learned potential took the relaxation's first steps, and DFT finished it. No distortion of lower symmetry was looked for, except any that an order of spins or orbitals brings, so the crystal may be unstable against one.", "The hull is built from a list of measured and predicted phases of these elements, in the same method. Most of those were relaxed by a learned potential and then loosely by DFT, which in a few left the potential's cell as it was.", "In our tests the cohesive energies of 22 transition metals missed by 0.4 eV per atom on average, and a compound carries its elements' errors in proportion.", "The states at the Fermi level are averaged over about 0.1 eV.", "A label such as Co1 counts that element's sites, in the structure's order.", "The formation energy is relative to ω-Zr (lower in r²SCAN than its usual form), ferromagnetic bcc Fe and ferromagnetic fcc Co (lower in r²SCAN than its usual form).", "Our list of phases has no other structure of this formula, so none was compared.", "r²SCAN puts the magnetic metals Cr, Fe and Co too low in energy beside many of their compounds, so one that has been made can seem unstable, most of all where that element is among its competing phases. In our tests, the formation energies of CoSb, Co₂P, Zr₂Co, HfCo₂, FeGe, FeSi and Cr₃Si lay about 0.1 to 0.2 eV per atom above measured ones, but those of Pt's alloys with Cr or Fe (CrPt₃, FePt, FePt₃ and Fe₃Pt) lay about as far below.", "r²SCAN can give a metal moments that are too large, or that the real one lacks, and can choose the wrong order."], "structure": {"cell": {"a": 4.533, "c": 12.812}, "sites": [["Zr", "8g", 0, 0.5, 0.1243], ["Fe", "2a", 0, 0, 0], ["Co", "2b", 0, 0, 0.5], ["Co", "4e", 0, 0, 0.2509]], "relaxed_in": "r²SCAN", "before_relaxation": {"source": "a calculated one from the Alexandria database", "space_group": "I4/mmm", "cell": {"a": 4.52, "c": 12.728}, "sites": [["Zr", "8g", 0, 0.5, 0.1246], ["Fe", "2a", 0, 0, 0], ["Co", "2b", 0, 0, 0.5], ["Co", "4e", 0, 0, 0.2499]]}}, "values": {"formation_energy_eV_per_atom": -0.255, "energy_above_hull_meV_per_atom": 21, "cohesive_energy_eV_per_atom": 5.46, "band_gap_eV": 0.0, "states_at_fermi_level_per_eV_per_atom": 0.52, "unenhanced_sommerfeld_coefficient_mJ_per_K2_per_mol_of_atoms": 1.22, "density_g_per_cm3": 7.54, "volume_Å3_per_atom": 16.45, "magnetic_order": "ferromagnetic", "kind_of_order_is_decided_in_this_method": true, "net_moment_μB_per_formula_unit": 3.23, "dimensions_of_bonding": 3, "is_polar": false, "nearest_neighbours_Å": {"Zr–Co": 2.77, "Zr–Fe": 2.77}, "neighbours": {"Zr": "2 Fe at 2.77 Å, 6 Co (4 at 2.77 and 2 at 2.79 Å) and 6 Zr (1 at 3.18, 4 at 3.21 and 1 at 3.22 Å)", "Fe": "8 Zr at 2.77 Å and 6 Co at 3.21 Å", "Co1": "8 Zr at 2.77 Å, 2 Co at 3.19 Å and 4 Fe at 3.21 Å", "Co2": "8 Zr (4 at 2.77 and 4 at 2.79 Å), 5 Co (1 at 3.19 and 4 at 3.21 Å) and 1 Fe at 3.21 Å"}, "lowest_mixture_of_other_formulas": [{"formula": "ZrCo", "space_group": "Pm-3m", "share_of_atoms": 0.75, "formation_energy_eV_per_atom": -0.318, "structure_is_from": "the Materials Project"}, {"formula": "ZrFe2", "space_group": "Fd-3m", "share_of_atoms": 0.188, "formation_energy_eV_per_atom": -0.199, "structure_is_from": "the Materials Project"}, {"formula": "Zr", "share_of_atoms": 0.062}], "energy_above_that_mixture_meV_per_atom": 21}, "run_times": {"relaxation_and_ground_state": ["The learned potential PET-OMat, first guess at the structure, which DFT may not use (8 atoms): 10 s on 4 vCPUs (AMD EPYC).", "r²SCAN single point, 17 runs: from 8 s (8 atoms, 75 k-points, spin-polarised) to 41 s (16 atoms, 128 k-points, spin-polarised, light settings) on 4 vCPUs (AMD EPYC), summing to 6.0 min.", "r²SCAN single point, 5 runs (16 atoms, spin-polarised): from 14 s (128 k-points, light settings) to 20 s (324 k-points) on 16 vCPUs (AMD EPYC), summing to 79 s.", "r²SCAN relaxation, 2 runs (spin-polarised, 5 steps): 13 s (8 atoms, 288 k-points) and 28 s (16 atoms, 128 k-points) on 16 vCPUs (AMD EPYC).", "r²SCAN single point, 3 runs (8 atoms, spin-polarised, light settings): from 29 s (243 k-points) to 34 s (256 k-points) on 4 vCPUs (AMD EPYC), summing to 95 s.", "r²SCAN single point with band energies (8 atoms, 800 k-points, bands at 153 k-points, spin-polarised): 18 s on 16 vCPUs (AMD EPYC).", "Together these used 68 vCPU-minutes."]}}